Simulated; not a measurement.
{"formula": "Mg(NH3)2Cl2", "space_group": "C2/m", "property": "doping limits", "method": {"name": "r²SCAN+rVV10 supercells of the charged native defects, at one k-point, corrected for their size, and set against HSE06's band edges", "program": "VASP 6.6.1, with our DFT code for the band edges and the permittivity, and pydefect 0.10.1 for the correction", "known_error": "Where two crystals' limits differed by 0.75 eV or more, the one with the lower value had reached the higher measured carrier density in 26 of 26 p-type pairs, mostly against three oxides, and 36 of 47 n-type ones, and in wide gaps the limits can be too hopeful by 0.7 eV or more."}, "notes": ["The limits are from vacancies of Mg, N, H and Cl; interstitial Mg, N, H and Cl; the antisites Cl on N, Cl on Mg, Cl on H, N on Mg, N on H, Mg on Cl, Mg on N, H on N, N on Cl and H on Mg. Net charges are in brackets, with any spin. With its electrons paired, each is taken at its usual charges, or, if it has none, at growing charges of both signs, up to one that is too great for it, and beyond 4 only as far as its ions' full charges lead. Unpaired electrons are tried where one of those states has a level for them. A listed state needn't be the defect's stable one anywhere in the gap, and at a high charge may include carriers that the host traps beside it. The supercell has 88 atoms, and its images lie 10.9 Å apart. There, at one mean-value k-point, away from Γ, VASP relaxed 116 defect structures with PBEsol, and then, with r²SCAN+rVV10, each defect's best at each charge that it held. A relaxation stops, often at its first step in the second functional, once it is predicted to gain under 4 meV more in the first or 8 meV in the second, and that gain is counted. One that runs out of steps may have up to 50 meV left. The size correction (after Kumagai and Oba) uses a static permittivity of 4.0 to 5.5 by axis.", "A limit is the Fermi level at which the first of these native defects costs nothing, and says nothing of whether a dopant dissolves or is shallow. The growth may be as rich in Cl as the element is at 0 K, and isn't limited by the hot gas.", "The remaining notes are on the crystal's structure and ground state.", "The gap in r²SCAN+rVV10 is typically 20 to 30% too narrow, by our tests."], "caution": "Some of these results are doubtful; see the notes after them.", "structure": {"cell": {"a": 8.066, "b": 8.049, "c": 3.724, "beta": 90.97}, "sites": [["Mg", "2a", 0, 0, 0], ["N", "4i", 0.2654, 0, 0.0079], ["H", "4i", 0.316, 0, 0.7599], ["H", "8j", 0.1851, 0.3989, 0.8645], ["Cl", "4h", 0, 0.2162, 0.5]], "relaxed_in": "r²SCAN+rVV10", "starting_structure": "a calculated one from the Materials Project"}, "values": {"host_band_gap_eV": 6.37, "p_type_limit_above_valence_band_eV": null, "n_type_limit_below_conduction_band_eV": null, "growth_for_these_limits": "the one that needs the least gas"}, "ground_state": {"method": "r²SCAN+rVV10", "program": "our DFT code", "energy_above_hull_meV_per_atom": 0, "magnetic_order": "none"}, "notes_on_the_results": {"notes": ["The perfect crystal gains by a distortion that a defect or a carrier set off in another calculation, so it is probably unstable at 0 K, and these numbers are for the undistorted form.", "Aligned by the mean electrostatic potential, HSE06's valence-band top lies 0.62 eV below r²SCAN+rVV10's, and its conduction-band bottom 0.26 eV above r²SCAN+rVV10's, whose gap is 5.49 eV with the supercell's settings. HSE06 can make a gap this wide too narrow, and both limits too hopeful. In our tests the limits were up to 0.7 eV too hopeful in main-group oxides and nitrides, and the gaps fell shortest in salts, while those of titanates and a tantalate were about right. The chemical potentials are bounded by the crystal's competing phases, calculated in our DFT code with r²SCAN+rVV10 at 0 K, and by H₂ and N₂ at 1000 K and 1 bar, with free energies from CODATA and the NIST-JANAF tables. Any lower form of its own formula is ignored.", "p-type limit: not settled, since the whole cell rearranged around one form of interstitial Mg (2+), which might pin first. The structures that did settle put it at 2.15 eV or more, counted from the valence-band top into the gap. With the Fermi level at that value, interstitial H (+) costs nothing. This is with chemical potentials, counted from the elements at 0 K, of −2.85 eV for Mg, −1.03 eV for N, −0.32 eV for H and −1.92 eV for Cl, in equilibrium with N₂ gas at 1000 K and 1 bar, solid MgCl₂ from the Materials Project and solid NH₄Cl from the Materials Project. By these energies the crystal can't form from H₂ and N₂ at 1000 K and 1 bar (−0.71 eV for H and −1.03 eV for N), so the growth that needs the least of those gases is taken, whether or not it is the best. For p-type doping it is usually the worst.", "In that growth, with the Fermi level at the valence-band top, the formation energies, in the order in which the donors would pin it, are −2.15 eV for interstitial H (+), −3.56 eV for interstitial Mg (2+), −1.66 eV for the Cl vacancy (+), 1.45 eV for interstitial N (+), 1.62 eV for interstitial Cl (+), 2.67 eV for Mg on Cl (+) and 6.41 eV for Cl on Mg (+). For the N vacancy (+), a lower form of interstitial Cl (+), interstitial N (3+), Cl on N (2+), Cl on H (2+), N on Mg (+), N on Mg (3+), N on H (2+), Mg on Cl (3+), Mg on Cl (2+), Mg on N (+), Mg on N (3+) and H on N (2+) there is only a rough estimate from PBEsol, by which each would pin the Fermi level later. Interstitial H (+) has 1 N at 1.04 Å, and one H atom has moved 0.9 Å away from it.", "n-type limit: not settled, since the atoms didn't settle around the Mg vacancy (2−), which might pin first. The structures that did settle put it at 0.91 eV or more, counted from the conduction-band bottom into the gap. With the Fermi level at that value, the H vacancy (−) and H on Mg (−) cost nothing. This is with chemical potentials, counted from the elements at 0 K, of −2.06 eV for Mg, −1.03 eV for N, −0.32 eV for H and −2.32 eV for Cl, in equilibrium with N₂ gas at 1000 K and 1 bar and solid MgCl₂ from the Materials Project. By these energies the crystal can't form from H₂ and N₂ at 1000 K and 1 bar (−0.71 eV for H and −1.03 eV for N), so the growth that needs the least of those gases is taken, whether or not it is the best. For p-type doping it is usually the worst.", "In that growth, with the Fermi level at the conduction-band bottom, the formation energies, in the order in which the acceptors would pin it, are −0.91 eV for the H vacancy (−), −0.91 eV for H on Mg (−), 1.45 eV for interstitial N (−), 1.84 eV for the Cl vacancy (−), 9.28 eV for Mg on Cl (3−), 3.24 eV for Cl on Mg (−), 7.11 eV for Mg on Cl (2−, spin 1/2) and 6.37 eV for Mg on Cl (−). Where a defect costs more at a greater charge, by these energies it never takes that charge with the Fermi level in the gap. For the N vacancy (3−), the N vacancy (−), interstitial Cl (−), interstitial N (3−), interstitial H (−), Cl on Mg (3−), Cl on Mg (2−), Cl on H (2−), N on Cl (2−), N on Mg (−), N on Mg (3−), N on H (2−), a lower form of Mg on Cl (3−), Mg on N (−) and Mg on N (3−) there is only a rough estimate from PBEsol, by which each would pin the Fermi level later. Around the H vacancy (−), one H atom nearby moves 1.2 Å, to lie between two empty sites, and then has 1 N at 1.02 Å, while 3 other H atoms move 0.6 to 0.7 Å towards the site.", "The N vacancy (3+), the N vacancy (2+), Cl on Mg (3+), Cl on Mg (2+), Cl on H (4+), Cl on H (3+), N on H (4+), N on H (3+), Mg on N (5+) and Mg on N (4+) are left out, since each doesn't hold that charge here, and takes electrons from the valence band or from distant atoms. Cl on H (4−), N on Mg (5−), N on H (4−) and N on H (3−) are left out, since each doesn't hold that charge here, and gives electrons to the conduction band or to distant atoms. Whether a defect holds a charge was tested only in PBEsol or r²SCAN, so a state that is left out might be held with the Fermi level between r²SCAN's band edge and HSE06's.", "The remaining notes are on the crystal's structure and ground state.", "The crystal's relaxation began in space group C2 with 11 atoms in the primitive cell, and ended within 0.03 Å of the higher symmetry of space group C2/m."]}, "run_times": {"this_property": ["Our DFT code, r²SCAN single point, 2 runs (11 atoms): 6 s (72 k-points) and 12 s (320 k-points) on 4 vCPUs (Intel Xeon).", "Our DFT code, r²SCAN single point with band energies, 3 runs (11 atoms): from 7 s (72 k-points, bands at 5 k-points) to 11 s (72 k-points, bands at 151 k-points) on 4 vCPUs (Intel Xeon), summing to 27 s.", "Our DFT code, HSE06 single point (11 atoms, 54 k-points): 15 s on 16 vCPUs (Intel Xeon).", "Our DFT code, r²SCAN DFPT Γ-point phonons, permittivity and Born charges with their ground state (11 atoms, 72 k-points, further k-points of its own for the field's response): 19 s on 16 vCPUs (Intel Xeon).", "pydefect, finite-size charge corrections, 131 runs: 2 to 4 s each on 4 vCPUs, summing to 5.6 min.", "Our DFT code, r²SCAN DFPT permittivity and Born charges with their ground state (11 atoms, 72 k-points, further k-points of its own for the field's response): 7 s on 16 vCPUs (Intel Xeon).", "Our DFT code, RPA@r²SCAN dielectric matrix at one q-point with its ground state (11 atoms, 4 k-points, 1,085 empty bands, 150 eV screening cutoff): 17 s on 16 vCPUs (Intel Xeon).", "Our DFT code, DD-RSH-CAM single point (11 atoms, 54 k-points): 14 s on 16 vCPUs (Intel Xeon).", "Its runs, timed or not, include those on the perfect crystal, and any on an element, but not those behind its hull of competing phases."]}}